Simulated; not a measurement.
{"formula": "TbNi4Au", "space_group": "F-43m", "property": "surface energy and work function", "of": {"face": "(1 0 0)", "terminations": ["2 Ni, with Tb at 0.86 Å beneath it as cut", "Au, with 2 Ni at 0.87 Å beneath it as cut"]}, "method": {"name": "r²SCAN on a slab", "program": "our DFT code", "known_error": "In our r²SCAN tests on four faces of Fe and Ni, work functions were 0.25 to 1.0 eV too low, and Fe's mean surface energy matched measurement; other magnets' are untested."}, "notes": ["The slab was started in the crystal's magnetic order, and no other was tried at the face.", "The surface stress is rough: in our test on one face of a metal, it went from 0.8 to 1.9 N/m with the mesh and the thickness.", "The moments are sizes, for each element's outermost atoms, however deep those lie. Each is within a sphere whose radius is about 0.4 of its atom's shortest bond, so a change in that bond at the face changes the value by that alone.", "The cut breaks 25.0 Ni–Au (2.87 Å), 16.7 Ni–Ni (2.47 Å), 16.7 Tb–Ni (2.87 Å) and 8.3 Tb–Au (3.00 Å) bonds per nm², for the two new faces together.", "The slab's two sides differ, so its energy and stress are their means, and any pair of numbers is in the order of the terminations.", "The slab is bare and stoichiometric. A learned potential (PET-OMat) chose its cut and starting positions, from which r²SCAN relaxed it, with its middle held. A reconstruction may have been missed, and no other thickness was tried.", "The values leave out spin–orbit coupling.", "The remaining notes are on the crystal's structure and ground state.", "Tb is calculated as trivalent, with its 4f electrons held in the core, so their moment and levels are left out. Its PAW file is pslibrary's, regenerated with an added f projector that was set by agreement with VASP.", "The ground state's values with spin–orbit coupling are our DFT code's without it, plus the changes that VASP finds in r²SCAN, since our DFT code can't add it with our PAW files that hold 4f electrons in the core."], "caution": "The crystal's structure or ground state is in some doubt; see the notes after the results.", "structure": {"cell": {"a": 6.924}, "sites": [["Tb", "4a", 0, 0, 0], ["Ni", "16e", 0.6241, 0.6241, 0.6241], ["Au", "4c", 0.25, 0.25, 0.25]], "relaxed_in": "r²SCAN", "starting_structure": "a calculated one from the Materials Project", "slab": {"atoms": 18, "thickness_A": 10.4, "surface_cell": {"a": 4.9, "b": 4.9, "gamma": 90.0}}}, "values": {"mean_surface_energy_J_per_m2": 2.01, "work_function_eV": [4.34, 4.89], "mean_tensile_surface_stress_averaged_over_directions_N_per_m": 1.1, "outer_atoms_move_out_from_slab_middle_A": [{"Ni": -0.12}, {"Au": -0.2}], "moment_within_spheres_of_topmost_atoms_μB": [{"Ni": 0.52}, {"Ni": 0.59}], "their_moment_within_spheres_in_the_crystal_μB": [{"Ni": 0.42}, {"Ni": 0.42}]}, "ground_state": {"method": "r²SCAN", "program": "our DFT code", "energy_above_hull_meV_per_atom": 27, "magnetic_order_without_4f_moments": "ferromagnetic"}, "notes_on_the_results": {"notes": ["Another cut of this face gives 1.94 J/m².", "The remaining notes are on the crystal's structure and ground state.", "Learned potentials relaxed some other structures of this formula and put them higher, and DFT didn't calculate them, so one may still be lower.", "DFT often gives a metal weak moments, outside its 4f shells, that the real one lacks, so this one's may not be real. In the real crystal, ordered 4f spins can induce such weak moments, and set their order."]}, "run_times": {"this_property": ["The learned potential PET-OMat, first guess at the structure, which DFT may not use (6 atoms): 12 s on 4 vCPUs (AMD EPYC).", "The learned potential PET-OMat, screening and relaxations of candidate slabs, 3 runs (at most 96 atoms): from 46 s (1 face) to 2.2 min (7 faces) on 16 vCPUs (AMD EPYC), summing to 4.0 min.", "Our DFT code, r²SCAN relaxation in a fixed cell, 6 runs (spin-polarised, cell with vacuum): from 29 s (18 atoms, 64 k-points, 4 steps) to 3.3 min (30 atoms, 48 k-points, 4 steps) on 16 vCPUs (AMD EPYC), summing to 10 min.", "Our DFT code, r²SCAN single point, 8 runs (spin-polarised): from 26 s (18 atoms, 144 k-points, cell with vacuum) to 3.5 min (30 atoms, 96 k-points, cell with vacuum) on 16 vCPUs (AMD EPYC), summing to 16 min.", "Our DFT code, r²SCAN single point, 2 runs (6 atoms, spin-polarised): 5.1 min (2,448 k-points) and 5.7 min (2,736 k-points) on 4 vCPUs (AMD EPYC).", "Together these used 8.8 vCPU-hours.", "These runs were for 6 cuts of its faces together."]}}